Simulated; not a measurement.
{"film": "amorphous In–Ga–Zn oxide (In:Ga:Zn = 4:1:1)", "defect": "one added H", "method": "Plane-wave PAW DFT in VASP 6.6.1, with the potentials In_d, Ga_d_GW, Zn, O and H, at 450 eV, in a periodic amorphous cell of about 72 metal atoms, made self-consistent at the one k-point (¼, ¼, ¼). Each run begins with a rough one in PBEsol, which in a charged cell gives a BRMIX warning, as it starts from neutral atoms. Every run is a single point at a structure that r²SCAN relaxed in our DFT code, in a cell that a learned potential had quenched. A defect's structure is a minimum from a search about one site. It needn't be the lowest there, nor its charge the stable one. The cell has one defect for about 100 O, and a uniform background cancels any charge. Its O are matched to the perfect film's by the least movement, which also names any vacant site, and a distance from the defect is from the nearest of that site and its H. The O K edge is the absorption of X-rays by one O's 1s electron, in the dipole approximation, as the mean of three polarisations. The cell is made self-consistent, without spin, with a whole 1s electron or half of one taken from that O and from the cell, in the meta-GGA r²SCAN or LAK. With that density held, the empty levels are found at four special k-points. A line's energy is its level, plus the cost in total energy of the whole hole in the same functional, plus one constant for each method, which puts crystalline ZnO's highest peak at 537.6 eV, the median of seven published spectra, which span 1.1 eV. Lines are Gaussians, 1 eV wide at half height, and there are no vibrations or excitations of a second electron. Everything is for 528 to 548 eV. The edge is where the cross-section first reaches 0.25 Mb, the mean energy is weighted by it, and a peak is a maximum that stands out by 3% of the highest. An initial-state shift is the depth of r²SCAN's 1s level with no hole, less the mean in the perfect cell. For that, the levels of the half of the atoms that lie furthest from the defect are aligned with the perfect cell's. The O is the hydroxyl's, or at a vacancy the one within 4 Å whose level the vacancy changes most, up or down. It's compared with the O at the same site of the perfect film. A film's spectrum would be the mean over all its O. The initial-state shifts aren't corrected for the charged defect's periodic images or background. In, Ga and Zn count as bonded to O within 2.65, 2.35 and 2.5 Å, and to H within 2.45, 2.2 and 2.25, and H to O within 1.3.", "film's_making": "The film is modelled by 7 cubic, periodic and stoichiometric cells of 174 atoms, with no surface and no hydrogen of their own. A learned potential cooled each from a melt, at 10 K/ps from 1,900 to 700 K, at no pressure. 1 more of this film's cells was dropped for beginning to crystallise. r²SCAN relaxed the cells to zero pressure, though a cube keeps a shear stress of about 1 GPa, and aged them: it put a vacancy (neutral, and +2) or a proton at each O, or a hydride beside each metal atom, relaxed, undid that and relaxed again, and kept any form that was over 0.04 eV lower with no O–O or metal–metal bond. A wider search can still find lower ones. A sputtered or ALD film isn't made so, and its structure may differ.", "known_errors": "At three sites in r²SCAN with a whole hole, a 3×3×3 mesh in place of the four k-points changed the cross-section by 1% on average, and moved the edge and peaks by at most 0.1 eV, though a faint peak can come or go. No larger cell was tried, and no second code has repeated a spectrum.", "lab_check": "Six measured peaks of crystalline β-Ga₂O₃, In₂O₃ and Mg(OH)₂ were compared with our nearest ones. On the scale that we had fixed beforehand, from the highest peaks of ZnO and MgO, r²SCAN's with a whole hole were 1.0 eV off on average, or 30% of the peaks' spacing, which misses our bar of 15%. That matched different peaks of MgO, so after seeing the spectra we set the scale here on ZnO alone. On it the miss is 0.5 eV (15%) with a whole hole in either functional, which is no fresh test. Half a hole does as well on the oxides, but gives no separate first peak in the hydroxide. The heights weren't checked, and we found no measured spectrum of a film like these or of a defect.", "series": "O K edges: added H atoms in amorphous In–Ga–Zn oxide (In:Ga:Zn = 4:1:1)", "cell": {"name": "cell 7, site 106", "atoms_with_no_defect": "In48 Ga12 Zn12 O102", "side_Å": 13.24, "film's_density_g/cm³": 6.37}, "charge": "+1", "hydrogen_is": "a hydroxyl", "atoms_within_4_Å_of_the_defect_or_described_below,_by_their_numbers_in_this_cell,_xyz_in_Å": "H 174: 0.00 0.00 0.00; O 137: -0.61 -0.59 -0.49; O 161: 1.70 0.22 0.24; In 21: 1.40 -1.86 -0.34; In 18: -2.10 1.07 -1.04; O 98: -0.31 1.42 -2.20; In 6: -1.76 -1.92 0.67; O 79: -1.18 -0.81 2.32; Ga 59: 2.25 0.71 -1.52; Ga 54: 1.90 1.25 1.71; O 109: 1.61 -0.85 -2.20; In 0: -0.26 -0.65 -3.14; O 106: -2.04 2.55 0.48; O 77: -0.04 -3.34 0.08; O 136: -3.34 -0.53 0.00; O 88: 1.84 -2.30 1.81; O 159: -2.30 -0.66 -2.60; In 42: 0.53 -1.31 3.42; O 93: 1.14 2.95 1.92; O 163: 1.43 0.65 3.39; O 138: 2.30 2.48 -1.80", "about_this_form": ["The film doesn't go back once this defect is undone, so its changes include a lasting rearrangement."], "O": "atom 137", "is": "a hydroxyl's O", "neighbours_(and_how_many_O_each_metal_has)": "In at 2.11 Å (6 O), In at 2.29 Å (6 O), In at 2.38 Å (6 O); H at 0.980 Å", "from_the_defect_Å": 0.98, "in_the_perfect_film": "In at 2.07 Å (6 O), In at 2.16 Å (6 O), In at 2.23 Å (6 O), In at 2.41 Å (6 O)", "moved_from_there_Å": 0.17, "initial-state_shift_in_r²SCAN_eV": 0.4, "of_which_the_change_from_the_perfect_film_eV": 1.18, "absorption_in_the_perfect_film": {"cross-section_in_Mb_at_every_0.5_eV_from_528_eV": {"r²SCAN, whole hole": "0.00 0.00 0.00 0.01 0.03 0.08 0.15 0.30 0.58 0.83 0.92 0.83 0.60 0.48 0.50 0.51 0.47 0.52 0.68 0.82 0.83 0.78 0.81 0.86 0.79 0.65 0.55 0.49 0.47 0.44 0.39 0.33 0.30 0.29 0.27 0.27 0.29 0.30 0.29 0.30 0.32", "r²SCAN, half a hole": "0.00 0.00 0.01 0.04 0.08 0.12 0.20 0.39 0.62 0.83 0.97 0.87 0.68 0.60 0.57 0.52 0.53 0.65 0.78 0.83 0.83 0.87 0.95 1.04 1.06 0.92 0.73 0.66 0.61 0.54 0.46 0.41 0.39 0.36 0.34 0.35 0.34 0.33 0.32 0.34 0.35", "LAK, whole hole": "0.00 0.00 0.00 0.01 0.04 0.09 0.16 0.31 0.59 0.79 0.86 0.79 0.61 0.50 0.51 0.50 0.45 0.51 0.65 0.75 0.77 0.75 0.79 0.85 0.78 0.64 0.55 0.49 0.47 0.42 0.37 0.32 0.29 0.28 0.26 0.27 0.29 0.30 0.30 0.30 0.32"}, "peaks_in_eV_(and_Mb)": {"r²SCAN, whole hole": "533.0 (0.92), 535.3 (0.52), 537.8 (0.84), 539.5 (0.86)", "r²SCAN, half a hole": "533.0 (0.97), 539.8 (1.07)", "LAK, whole hole": "533.0 (0.86), 539.5 (0.85)"}, "edge_eV": {"r²SCAN, whole hole": 531.39, "r²SCAN, half a hole": 531.17, "LAK, whole hole": 531.34}, "mean_energy_eV": {"r²SCAN, whole hole": 538.34, "r²SCAN, half a hole": 538.5, "LAK, whole hole": 538.35}}, "absorption_with_the_defect": {"cross-section_in_Mb_at_every_0.5_eV_from_528_eV": {"r²SCAN, whole hole": "0.00 0.00 0.00 0.00 0.00 0.00 0.00 0.01 0.03 0.08 0.15 0.33 0.63 0.79 0.82 0.81 0.72 0.69 0.67 0.73 0.80 0.87 1.14 1.33 1.22 1.02 0.90 0.76 0.59 0.49 0.43 0.38 0.35 0.34 0.30 0.26 0.25 0.27 0.30 0.36 0.39", "r²SCAN, half a hole": "0.00 0.00 0.00 0.00 0.00 0.00 0.01 0.03 0.06 0.09 0.18 0.37 0.56 0.67 0.69 0.57 0.56 0.59 0.58 0.60 0.63 0.75 0.95 1.11 1.26 1.45 1.51 1.30 0.99 0.76 0.63 0.55 0.51 0.44 0.37 0.34 0.33 0.34 0.38 0.42 0.41", "LAK, whole hole": "0.00 0.00 0.00 0.00 0.00 0.00 0.00 0.01 0.03 0.08 0.14 0.30 0.59 0.80 0.87 0.85 0.72 0.66 0.62 0.68 0.78 0.85 1.05 1.24 1.16 1.00 0.88 0.77 0.62 0.51 0.44 0.39 0.35 0.33 0.30 0.26 0.24 0.26 0.29 0.35 0.39"}, "peaks_in_eV_(and_Mb)": {"r²SCAN, whole hole": "535.2 (0.83), 539.5 (1.34)", "r²SCAN, half a hole": "534.8 (0.70), 540.8 (1.52)", "LAK, whole hole": "535.2 (0.89), 539.5 (1.25)"}, "edge_eV": {"r²SCAN, whole hole": 533.32, "r²SCAN, half a hole": 533.2, "LAK, whole hole": 533.39}, "mean_energy_eV": {"r²SCAN, whole hole": 539.43, "r²SCAN, half a hole": 540.09, "LAK, whole hole": 539.45}}, "change_from_the_perfect_film_eV": {"edge": {"r²SCAN, whole hole": 1.94, "r²SCAN, half a hole": 2.03, "LAK, whole hole": 2.04}, "mean energy": {"r²SCAN, whole hole": 1.09, "r²SCAN, half a hole": 1.59, "LAK, whole hole": 1.11}}, "run_times": ["r²SCAN ground state, with core levels and field gradients, in VASP, 2 runs (174 to 175 atoms): 529 to 791 s each on 16 vCPUs (AMD EPYC, Intel Xeon).", "r²SCAN single point with a core hole, and its absorption at that density, in VASP, 2 runs (174 to 175 atoms): 2,356 to 4,036 s each on 16 vCPUs (AMD EPYC).", "r²SCAN single point with half a core hole, and its absorption at that density, in VASP, 2 runs (174 to 175 atoms): 2,252 to 2,512 s each on 16 vCPUs (AMD EPYC, Intel Xeon).", "LAK single point with a core hole, and its absorption at that density, in VASP, 2 runs (174 to 175 atoms): 2,030 to 3,128 s each on 16 vCPUs (AMD EPYC).", "LAK ground state, with core levels and field gradients, in VASP, 2 runs (174 to 175 atoms): 524 to 1,015 s each on 16 vCPUs (AMD EPYC)."]}